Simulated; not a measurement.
{"formula": "RbK3Au2Sb2", "space_group": "Pm", "property": "relaxed structure and formation energy", "method": {"name": "r²SCAN+rVV10", "program": "dft"}, "notes": ["A learned potential took the relaxation's first steps, and DFT finished it. No distortion of lower symmetry was looked for, except any that an order of spins or orbitals brings, so the crystal may be unstable against one.", "The values with spin–orbit coupling rest on a further run, with no atom moved. All the others leave it out.", "The hull is built from a list of measured and predicted phases of these elements, in the same method. Most of those were relaxed by a learned potential and then loosely by DFT, which in a few left the potential's cell as it was.", "In our tests the cohesive energies of 22 transition metals missed by 0.4 eV per atom on average, and a compound carries its elements' errors in proportion.", "A label such as K1 counts that element's sites, in the structure's order.", "The formation energy is relative to bcc Rb, bcc K, fcc Au and rhombohedral Sb.", "Our list of phases has no other structure of this formula, so none was compared.", "Without spin–orbit coupling, a narrow gap in r²SCAN+rVV10 of a compound of Sb, Te, Hg or Tl can be too wide as well as too narrow."], "structure": {"cell": {"a": 6.401, "b": 6.527, "c": 6.751, "beta": 106.55}, "sites": [["Rb", "1a", 0, 0, 0], ["K", "1a", 0.3478, 0, 0.6716], ["K", "1b", 0.0345, 0.5, 0.3141], ["K", "1b", 0.685, 0.5, 0.6434], ["Au", "2c", 0.5224, 0.2534, 0.1567], ["Sb", "1a", 0.7718, 0, 0.4321], ["Sb", "1b", 0.2596, 0.5, 0.8826]], "relaxed_in": "r²SCAN+rVV10", "before_relaxation": {"source": "a calculated one from the Open Quantum Materials Database", "space_group": "Pm", "cell": {"a": 6.632, "b": 6.739, "c": 6.729, "beta": 106.66}, "sites": [["Rb", "1a", 0, 0, 0], ["K", "1a", 0.3441, 0, 0.6588], ["K", "1b", 0.0145, 0.5, 0.3288], ["K", "1b", 0.6714, 0.5, 0.6689], ["Au", "2c", 0.5111, 0.2512, 0.1635], ["Sb", "1a", 0.7665, 0, 0.4316], ["Sb", "1b", 0.2471, 0.5, 0.8994]]}}, "values": {"formation_energy_eV_per_atom": -0.578, "energy_above_hull_meV_per_atom": 3, "cohesive_energy_eV_per_atom": 2.68, "band_gap_eV": 1.19, "gap_is_direct": false, "least_direct_gap_eV": 1.25, "density_g_per_cm3": 5.16, "volume_Å3_per_atom": 33.8, "magnetic_order": "none", "formation_energy_with_spin_orbit_eV_per_atom": -0.571, "band_gap_with_spin_orbit_eV": 1.1, "least_direct_gap_with_spin_orbit_eV": 1.16, "dimensions_of_bonding": 3, "is_polar": true, "nearest_neighbours_Å": {"Au–Sb": 2.65, "K–Au": 3.53, "K–Sb": 3.53, "Rb–K": 3.56}, "neighbours": {"Rb": "7 K at 3.56 to 4.45 Å, 4 Au (2 at 3.61 and 2 at 3.88 Å) and 4 Sb (1 at 3.62, 1 at 3.69 and 2 at 3.85 Å)", "K1": "4 Sb (1 at 3.53, 1 at 3.58 and 2 at 3.67 Å), 2 Au at 3.55 Å, 3 Rb (1 at 3.56, 1 at 4.13 and 1 at 4.45 Å) and 4 K (2 at 3.95 and 2 at 4.21 Å) [2 more Au at 4.28 Å]", "K2": "4 Au (2 at 3.53 and 2 at 3.92 Å), 5 K (1 at 3.57 and 4 at 4.12 to 4.44 Å), 4 Sb (1 at 3.60, 1 at 3.70 and 2 at 3.86 Å) and 2 Rb at 3.86 Å", "K3": "4 Au (2 at 3.54 and 2 at 4.21 Å), 4 Sb (1 at 3.54, 1 at 3.57 and 2 at 3.67 Å), 5 K at 3.57 to 4.44 Å and 2 Rb at 4.21 Å", "Au": "2 Sb at 2.65 and 2.66 Å (178° apart), 2 Au at 3.22 and 3.31 Å, 6 K at 3.53 to 4.28 Å and 2 Rb at 3.61 and 3.88 Å", "Sb1 and Sb2": "2 Au at 2.65 to 2.66 Å (74 to 77° apart), 6 K at 3.53 to 3.86 Å and 2 Rb at 3.62 to 3.85 Å"}, "lowest_mixture_of_other_formulas": [{"formula": "K2AuSb", "space_group": "Cmcm", "share_of_atoms": 0.5, "formation_energy_eV_per_atom": -0.582, "structure_is_from": "the Materials Project"}, {"formula": "RbKAuSb", "space_group": "P2_1/m", "share_of_atoms": 0.5, "formation_energy_eV_per_atom": -0.581, "structure_is_from": "OQMD"}], "energy_above_that_mixture_meV_per_atom": 3}, "notes_on_the_results": {"notes": ["The relaxed crystal is itself among the listed phases, one from OQMD.", "No moments survive from a start with parallel spins.", "The band gap is indirect, from the zone-boundary point k = (0.5, 0, −0.5) to Γ. The least direct gap lies at Γ. Here k is in the reciprocal axes of the conventional cell."], "on_the_method": {"known_error": "On compounds with a large volume per atom in our tests, it missed measured formation enthalpies by 0.06 eV per atom and volumes by 1.7% on average. Its competing phases and elements may have used any of our builds. Put on one zero, their energies agreed within 0.13 meV per atom in nine of ten, but about one magnetic run in fifty ended in another state."}}, "run_times": {"relaxation_and_ground_state": ["The learned potential PET-MAD, first guess at the structure, which DFT may not use (8 atoms): 7 s on 4 vCPUs (AMD EPYC).", "r²SCAN+rVV10 single point, 3 runs (8 atoms): from 18 s (3×3×3 k-mesh) to 31 s (36 k-points, spin-polarised) on 4 vCPUs (Intel Xeon), summing to 77 s.", "r²SCAN+rVV10 relaxation (8 atoms, 36 k-points, 6 steps): 36 s on 4 vCPUs (Intel Xeon).", "r²SCAN+rVV10 single point with band energies (8 atoms, 36 k-points, bands at 86 k-points): 6 s on 16 vCPUs (AMD EPYC).", "r²SCAN+rVV10 single point with band energies (8 atoms, 36 k-points, bands at 10 k-points): 18 s on 4 vCPUs (Intel Xeon).", "r²SCAN+rVV10+SOC single point with band energies (8 atoms, 3×3×3 k-mesh, bands at 12 k-points): 27 s on 16 vCPUs (Intel Xeon).", "Together these used 18 vCPU-minutes."]}}